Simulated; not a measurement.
{"formula": "KNd3Te8", "space_group": "P2_1/c", "property": "relaxed structure and formation energy", "method": {"name": "r²SCAN+rVV10", "program": "our DFT code", "known_error": "On compounds with a large volume per atom in our tests, it missed measured formation enthalpies by 0.06 eV per atom and volumes by 1.7% on average. Its competing phases and elements may have used any of our builds. Put on one zero, their energies agreed within 0.13 meV per atom in nine of ten, but about one magnetic run in fifty ended in another state."}, "notes": ["A learned potential took the relaxation's first steps, and DFT finished it. No distortion of lower symmetry was looked for, except any that an order of spins or orbitals brings, so the crystal may be unstable against one.", "The values with spin–orbit coupling rest on a further run, with no atom moved. All the others leave it out. In our tests on six compounds, our DFT code and VASP differed by 0.01 eV per atom on average in the coupling's effect on the formation energy.", "The hull is built from a list of measured and predicted phases of these elements, in the same method. Most of those were relaxed by a learned potential and then loosely by DFT, which in a few left the potential's cell as it was.", "A label such as Nd1 counts that element's sites, in the structure's order.", "The formation energy is relative to bcc K, double hcp Nd and trigonal Te.", "Our list of phases has no other structure of this formula, so none was compared.", "Nd is calculated as trivalent, with its 4f electrons held in the core, so their moment and levels are left out. Its PAW file is pslibrary's, regenerated with an added f projector that was set by agreement with VASP.", "Holding 4f in the core leaves false steps in formation energy from one lanthanide to the next. The energy above the hull mostly cancels these steps. A frozen 4f shell overstates the lanthanides' contraction. In our r²SCAN tests against measured cells, insulators' volumes were typically 2% too large with Pr or Nd and 1 to 2% too small with Dy to Tm, against 0.5% too large with Y, La or Lu.", "Without spin–orbit coupling, a narrow gap in r²SCAN+rVV10 of a compound of Sb, Te, Hg or Tl can be too wide as well as too narrow.", "With spin–orbit coupling a gap in r²SCAN+rVV10 is usually too narrow, so it needn't be nearer the real one than the gap without.", "Its values with spin–orbit coupling are our DFT code's without it, plus the changes that VASP finds in r²SCAN, since our DFT code can't add it with our PAW files that hold 4f electrons in the core."], "caution": "Some of these results are doubtful; see the notes after them.", "structure": {"cell": {"a": 13.926, "b": 12.906, "c": 8.976, "beta": 99.24}, "sites": [["K", "4e", 0.0361, 0.091, 0.2591], ["Nd", "4e", 0.3438, 0.7492, 0.0864], ["Nd", "4e", 0.3475, 0.0849, 0.0799], ["Nd", "4e", 0.3496, 0.084, 0.5948], ["Te", "4e", 0.1568, 0.7243, 0.7896], ["Te", "4e", 0.1636, 0.5802, 0.5509], ["Te", "4e", 0.1644, 0.579, 0.0308], ["Te", "4e", 0.1656, 0.0967, 0.7911], ["Te", "4e", 0.1679, 0.2493, 0.542], ["Te", "4e", 0.4116, 0.5797, 0.8507], ["Te", "4e", 0.4136, 0.5855, 0.356], ["Te", "4e", 0.4171, 0.2454, 0.3545]], "relaxed_in": "r²SCAN+rVV10", "before_relaxation": {"source": "a calculated one from the Materials Project", "space_group": "P2_1/c", "cell": {"a": 14.209, "b": 12.964, "c": 9.023, "beta": 99.3}, "sites": [["K", "4e", 0.0348, 0.0921, 0.2576], ["Nd", "4e", 0.3461, 0.7491, 0.0857], ["Nd", "4e", 0.3499, 0.0848, 0.0794], ["Nd", "4e", 0.3516, 0.0841, 0.5944], ["Te", "4e", 0.1617, 0.7245, 0.7883], ["Te", "4e", 0.1681, 0.5805, 0.5506], ["Te", "4e", 0.1688, 0.5794, 0.0289], ["Te", "4e", 0.1712, 0.0965, 0.7901], ["Te", "4e", 0.1732, 0.2495, 0.5409], ["Te", "4e", 0.4129, 0.58, 0.8503], ["Te", "4e", 0.4144, 0.5854, 0.3551], ["Te", "4e", 0.4181, 0.2454, 0.3547]]}}, "values": {"formation_energy_eV_per_atom": -1.345, "energy_above_hull_meV_per_atom": 0, "band_gap_eV": 0.6, "gap_is_direct": false, "least_direct_gap_eV": 0.61, "density_g_per_cm3": 6.23, "volume_Å3_per_atom": 33.17, "magnetic_order_without_4f_moments": "none", "formation_energy_with_spin_orbit_eV_per_atom": -1.333, "band_gap_with_spin_orbit_eV": 0.36, "least_direct_gap_with_spin_orbit_eV": 0.37, "dimensions_of_bonding": 3, "is_polar": false, "nearest_neighbours_Å": {"Te–Te": 2.85, "Nd–Te": 3.21, "K–Te": 3.53}, "neighbours": {"K": "8 Te at 3.53 to 3.68 Å [2 more Te at 4.39 to 4.41 Å]", "Nd1": "9 Te at 3.23 to 3.43 Å", "Nd2 and Nd3": "8 Te at 3.21 to 3.34 Å", "Te1": "2 Te at 2.85 Å (98° apart), 2 Nd at 3.43 Å and 1 K at 3.57 Å", "Te2 and Te3": "2 Te (1 at 2.85 and 1 at 3.25 to 3.27 Å), 2 Nd at 3.30 to 3.32 Å and 2 K at 3.54 to 3.61 Å", "Te4": "4 Te at 2.98 to 3.27 Å, 2 Nd at 3.32 and 3.34 Å and 1 K at 3.68 Å", "Te5": "2 Te at 2.98 and 3.00 Å, 2 Nd at 3.27 and 3.29 Å and 2 K at 3.53 and 3.54 Å", "Te6 and Te8": "5 Nd at 3.23 to 3.29 Å", "Te7": "5 Nd at 3.21 to 3.28 Å"}, "lowest_mixture_of_other_formulas": [{"formula": "NdTe3", "space_group": "Cmcm", "share_of_atoms": 0.667, "formation_energy_eV_per_atom": -1.166, "structure_is_from": "the Materials Project"}, {"formula": "KNdTe2", "space_group": "R-3m", "share_of_atoms": 0.333, "formation_energy_eV_per_atom": -1.675, "structure_is_from": "the Materials Project"}], "energy_above_that_mixture_meV_per_atom": -9}, "notes_on_the_results": {"notes": ["With a gap as narrow as this crystal's, r²SCAN+rVV10 can put the wrong valley lowest, as it does in Ge.", "Through its 9 Te, Nd1 shares faces with 4 Nd, edges with 4 Nd, and corners with 4 Nd. Through their 8 Te, Nd2 and Nd3 each share faces with 3 Nd, edges with 5 Nd, and corners with 4 Nd. That count leaves out K.", "The relaxed crystal is itself among the listed phases, one from the Materials Project, and the Materials Project or the COD lists a sample in its space group.", "No moments survive from a start with parallel spins.", "The band gap is indirect, from a point near k = (0.42, 0.5, 0.25) to the zone-boundary point k = (0.5, 0, 0). At their nearest, the two edges' k-points lie 0.30 Å⁻¹ apart. The least direct gap lies at the zone-boundary point k = (0.5, 0, 0). Here k is in the reciprocal axes of the conventional cell.", "In VASP's r²SCAN, the gap with spin–orbit coupling is 0.37 eV, against 0.60 eV without it. Its band edges weren't searched for again with spin–orbit coupling, so its gap with that may be too wide."]}, "run_times": {"relaxation_and_ground_state": ["The learned potential PET-OMat, first guess at the structure, which DFT may not use (48 atoms): 8 s on 4 vCPUs (AMD EPYC).", "Our DFT code, r²SCAN+rVV10 single point (48 atoms, 6 k-points, spin-polarised): 3.2 min on 4 vCPUs (Intel Xeon Platinum 8175M).", "Our DFT code, r²SCAN+rVV10 single point, 2 runs (48 atoms): 40 s (36 k-points) and 48 s (32 k-points) on 16 vCPUs (AMD EPYC).", "Our DFT code, r²SCAN+rVV10 relaxation (48 atoms, 12 k-points, 7 steps): 6 s on one H100 GPU.", "Our DFT code, r²SCAN+rVV10 single point with band energies, 2 runs (48 atoms, 16 k-points): 2.5 min (bands at 63 k-points) and 3.1 min (bands at 42 k-points) on 16 vCPUs.", "Our DFT code, r²SCAN+rVV10 single point with band energies (48 atoms, 16 k-points, bands at 20 k-points): 5 s on one H100 GPU.", "Our DFT code, r²SCAN+rVV10 single point with band energies (48 atoms, 16 k-points, bands at 6 k-points): 2.4 min on 4 vCPUs (Intel Xeon Platinum 8375C)."]}}